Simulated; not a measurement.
{"material": "amorphous SiO₂/largely crystalline HfO₂ with an oxide layer of Ac", "family": "dipole layers between amorphous silica and largely crystalline hafnia", "design": {"dopant": "Ac", "codopant": null, "share": 50}, "added_cations_1e14_per_cm2": {"Ac": 7.26}, "method": "Learned potentials made this structure. NEP89 quenched the two films, and PET-MAD relaxed them, and then, with every mass set to 25 u, melted the middle of the stack at 5000 K, held it at 3200 K for 4.5 ps, cooled it to 1400 K in 9 ps and then to 100 K, and relaxed it. r²SCAN at 500 eV (PAW, Γ point, dipole correction) then relaxed it for up to 12 steps, towards 0.12 eV/Å. Atoms tagged 0 stayed where the potentials put them, and those tagged 2 moved as one body. The undoped stacks' and crystalline oxides' values were calculated beforehand in the DFT code, with the same PAW files. A threshold shift is the vacuum step of a blank, which is the same stack with a layer of HfO₂, less this stack's.", "check_against_measurements": "This method missed its check: for six elements, differences between mean shifts were 0.32 V off, where 0.25 was allowed and predicting no change gives 0.44. That supports a large change's direction, and not its size. The other quantities are unchecked. No measured shift was compared for Ac.", "limits": "There is no silicon channel, gate metal or fixed charge, and the layer was put at the interface by hand. The potentials have no explicit long-range electrostatics. PET-MAD's energies favour large dipoles more than r²SCAN's do, so it probably exaggerates differences between layers. The slab's free faces can set its gap. The melt's height is fixed by an assumed volume for each oxide, which the added thickness mostly repeats.", "note": "This is one small glass. Its step scatters from glass to glass by 0.6 to 1.2 V, depending on the layer, so only the mean of many is a prediction. A state's shares are as the DFT code divides it among the atoms, and another division would give other shares.", "zero_of_the_shifts": "The blank only adds HfO₂ to HfO₂, which should shift nothing, yet its vacuum step lies 0.26 ± 0.05 V from that of the stack with no layer, for an unknown cause. So the zero of these shifts is unsure by about that much, and those from the blank were mostly more negative than the measured ones.", "threshold_shift_of_all_cells_V": {"mean": -0.705, "standard_error": 0.076, "cells": 128, "mean_from_the_stack_with_no_layer": -0.44}, "r2SCAN": {"vacuum_step_hafnia_less_silica_eV": -1.396, "slab_gap_eV": 4.152, "highest_filled_state_shares": {"Si": 0.03, "O": 0.91, "Hf": 0.0, "Ac": 0.06}, "lowest_empty_state_shares": {"Si": 0.0, "O": 0.4, "Hf": 0.6, "Ac": 0.0}, "threshold_shift_V": -0.008, "largest_force_left_eV_per_angstrom": 0.569, "dopants": {"Ac": {"effective_coordination_number": 5.74, "oxygen_bond_angstrom": 2.529, "share_of_its_oxygens_on_Si": 0.58, "share_of_its_oxygens_on_Hf": 0.45}}, "Si_O_Si_bridges": 39, "oxygens_on_one_Si": 17, "O_O_bonds": 0}, "structure_from_the_learned_potentials": {"cell_angstrom": [10.5, 10.5, 30.0], "elements": "Si O Si O O Si Si O Si O O O O Si O Si O O O O Si O Si O O Si Si Si O O O O Si O O Si O O O Si O O O Si O Si O O O O O O O Si Si O O O O O O O Si Si Si O Si O O Si O O O Hf O O O Hf Hf O Hf O O O O O O O O O O Hf O O O Hf O O O Hf O O O O O Hf O O O Hf O Hf O Hf Hf O Hf O O O O O Hf Hf O Hf Hf O O O Hf O Hf Hf O O Hf O O O Hf O Hf Hf Ac Ac O O O O Ac Ac Ac O O Ac O O Ac O O O O Ac", "tags": "00001100011011111111101000011110101011010100110101001100111000000000110012211121221212212221111111212211222122122122121112221111221221122122211111111111111111111111", "positions_angstrom": [[4.75, 7.036, 8.727], [2.42, 5.132, 5.981], [0.911, 1.338, 6.246], [9.968, 1.146, 5.477], [10.251, 0.043, 14.632], [8.088, 6.35, 9.032], [4.015, 5.354, 6.358], [6.361, 6.863, 8.937], [9.177, 10.267, 5.91], [1.232, 8.983, 9.943], [7.282, 9.354, 11.514], [8.077, 5.046, 8.079], [3.204, 1.485, 16.742], [6.464, 9.466, 16.373], [8.124, 5.689, 10.602], [0.858, 10.447, 10.654], [2.551, 4.537, 10.721], [6.777, 7.991, 17.053], [4.398, 1.132, 9.404], [2.303, 0.672, 10.825], [1.534, 4.707, 9.53], [4.184, 5.686, 7.967], [3.872, 1.112, 10.935], [8.884, 2.545, 8.192], [4.571, 6.675, 5.57], [6.017, 2.934, 6.334], [1.333, 4.062, 6.574], [6.611, 0.268, 11.405], [4.947, 0.057, 11.66], [4.886, 2.265, 14.493], [5.541, 9.008, 15.127], [9.097, 10.41, 7.55], [9.334, 4.783, 11.307], [2.568, 8.235, 5.59], [4.046, 2.406, 11.902], [8.727, 3.839, 7.218], [0.225, 10.18, 12.089], [6.898, 0.988, 9.946], [7.56, 3.459, 6.129], [9.096, 6.178, 14.129], [10.188, 4.301, 6.581], [7.148, 1.303, 12.515], [1.618, 2.688, 5.74], [0.97, 7.788, 8.942], [1.596, 6.383, 9.261], [0.932, 10.334, 13.539], [4.386, 8.223, 7.666], [8.659, 3.383, 11.76], [6.209, 0.022, 7.585], [10.107, 0.687, 9.925], [0.701, 8.116, 7.408], [10.209, 9.089, 5.389], [10.496, 4.537, 10.187], [4.658, 3.232, 13.195], [6.171, 10.5, 5.955], [0.667, 1.459, 7.845], [9.403, 7.288, 9.034], [6.207, 3.734, 12.792], [4.232, 7.196, 10.256], [5.818, 1.536, 5.494], [7.659, 10.104, 5.38], [1.819, 3.884, 8.096], [4.148, 8.184, 6.044], [5.887, 1.155, 8.695], [1.2, 8.951, 6.104], [4.926, 4.071, 5.941], [9.696, 1.158, 8.436], [5.078, 9.391, 5.454], [9.827, 5.504, 12.716], [7.574, 2.824, 12.839], [1.77, 10.483, 6.115], [5.759, 2.565, 7.904], [2.675, 9.238, 19.0], [4.304, 2.418, 24.196], [0.304, 9.422, 22.608], [4.488, 0.924, 19.974], [5.686, 0.05, 17.314], [3.664, 9.516, 20.751], [6.97, 7.668, 23.093], [2.029, 9.156, 13.682], [4.307, 5.916, 24.195], [3.161, 0.668, 24.618], [7.344, 0.406, 21.025], [5.603, 7.666, 24.566], [2.638, 5.984, 18.979], [0.306, 5.92, 22.607], [5.554, 9.42, 22.609], [9.896, 0.767, 19.968], [0.351, 4.168, 24.562], [8.08, 2.418, 22.804], [8.082, 5.918, 22.802], [10.294, 2.402, 18.947], [4.482, 3.789, 19.714], [5.387, 6.164, 19.507], [5.786, 4.398, 17.101], [3.658, 5.791, 20.663], [5.361, 9.015, 19.708], [3.038, 7.642, 21.111], [8.41, 4.168, 24.615], [9.042, 5.949, 20.7], [5.552, 2.419, 22.609], [3.162, 7.669, 24.617], [8.064, 5.948, 18.722], [9.901, 7.747, 20.391], [0.301, 2.417, 22.605], [9.556, 2.417, 24.192], [3.16, 4.169, 24.62], [2.288, 0.581, 21.065], [5.602, 4.167, 24.565], [9.558, 9.417, 24.196], [3.356, 6.6, 16.463], [9.555, 5.917, 24.193], [0.354, 0.669, 24.565], [6.408, 4.304, 19.175], [1.719, 4.168, 23.092], [2.832, 9.419, 22.805], [9.806, 5.141, 17.477], [5.554, 5.918, 22.608], [2.387, 4.215, 21.082], [7.486, 7.549, 20.99], [7.948, 9.434, 18.98], [8.412, 0.67, 24.62], [4.306, 9.418, 24.194], [6.969, 0.668, 23.094], [1.815, 9.362, 16.654], [9.03, 9.589, 20.71], [6.725, 7.661, 19.141], [7.765, 10.318, 15.945], [2.829, 2.419, 22.807], [2.833, 5.917, 22.806], [3.219, 2.384, 20.687], [5.602, 0.67, 24.567], [1.719, 0.667, 23.09], [2.221, 7.556, 17.741], [0.294, 1.106, 17.371], [8.081, 9.418, 22.812], [1.721, 7.668, 23.091], [6.721, 2.318, 18.745], [8.412, 7.665, 24.619], [0.353, 7.669, 24.564], [6.968, 4.168, 23.091], [10.076, 4.475, 19.527], [2.116, 0.442, 17.936], [6.328, 0.425, 19.339], [2.716, 6.36, 12.239], [5.489, 6.436, 15.283], [9.261, 5.21, 15.47], [1.734, 1.265, 13.79], [8.243, 2.79, 14.308], [3.804, 4.546, 13.597], [3.233, 4.077, 17.435], [6.791, 2.278, 16.249], [6.4, 7.28, 11.716], [7.512, 6.337, 13.783], [1.904, 2.321, 19.095], [0.015, 2.461, 15.21], [9.011, 3.122, 17.43], [9.799, 7.562, 14.456], [3.708, 0.049, 14.727], [7.437, 4.468, 20.882], [0.909, 4.052, 16.95], [4.613, 7.139, 13.19], [0.351, 6.922, 17.449], [9.762, 8.996, 16.306]]}, "structure_after_r2SCAN": {"cell_angstrom": [10.5, 10.5, 30.0], "elements": "Si O Si O O Si Si O Si O O O O Si O Si O O O O Si O Si O O Si Si Si O O O O Si O O Si O O O Si O O O Si O Si O O O O O O O Si Si O O O O O O O Si Si Si O Si O O Si O O O Hf O O O Hf Hf O Hf O O O O O O O O O O Hf O O O Hf O O O Hf O O O O O Hf O O O Hf O Hf O Hf Hf O Hf O O O O O Hf Hf O Hf Hf O O O Hf O Hf Hf O O Hf O O O Hf O Hf Hf Ac Ac O O O O Ac Ac Ac O O Ac O O Ac O O O O Ac", "tags": "00001100011011111111101000011110101011010100110101001100111000000000110012211121221212212221111111212211222122122122121112221111221221122122211111111111111111111111", "positions_angstrom": [[4.75, 7.036, 8.727], [2.42, 5.132, 5.981], [0.911, 1.338, 6.246], [9.968, 1.146, 5.477], [10.482, -0.646, 14.468], [8.07, 6.361, 9.031], [4.015, 5.354, 6.358], [6.361, 6.863, 8.937], [9.177, 10.267, 5.91], [1.255, 9.035, 9.821], [7.201, 9.104, 11.408], [8.077, 5.046, 8.079], [3.394, 0.685, 16.504], [6.733, 8.693, 16.066], [8.129, 5.663, 10.583], [0.853, 10.424, 10.582], [2.293, 4.503, 10.858], [7.05, 7.234, 16.783], [4.4, 1.14, 9.404], [2.269, 0.682, 10.778], [1.442, 4.672, 9.539], [4.184, 5.686, 7.967], [3.857, 0.992, 10.922], [8.884, 2.545, 8.192], [4.571, 6.675, 5.57], [6.017, 2.934, 6.334], [1.333, 4.062, 6.574], [6.564, 0.025, 11.307], [4.892, -0.155, 11.556], [5.082, 1.444, 14.413], [5.877, 8.279, 14.765], [9.097, 10.41, 7.55], [9.224, 4.514, 11.11], [2.568, 8.235, 5.59], [4.087, 2.224, 11.971], [8.727, 3.839, 7.218], [0.232, 9.94, 11.966], [6.891, 0.851, 9.918], [7.56, 3.459, 6.129], [9.336, 5.653, 13.939], [10.188, 4.301, 6.581], [7.092, 1.032, 12.45], [1.618, 2.688, 5.74], [0.97, 7.788, 8.942], [1.48, 6.337, 9.264], [1.096, 9.713, 13.314], [4.386, 8.223, 7.666], [8.325, 3.192, 11.448], [6.209, 0.022, 7.585], [10.091, 0.719, 9.936], [0.701, 8.116, 7.408], [10.209, 9.089, 5.389], [10.341, 4.334, 9.946], [4.706, 2.649, 13.411], [6.171, 10.5, 5.955], [0.667, 1.459, 7.845], [9.371, 7.312, 9.012], [6.215, 3.385, 13.152], [4.217, 7.249, 10.208], [5.818, 1.536, 5.494], [7.659, 10.104, 5.38], [1.819, 3.884, 8.096], [4.148, 8.184, 6.044], [5.887, 1.155, 8.695], [1.2, 8.951, 6.104], [4.926, 4.071, 5.941], [9.696, 1.158, 8.436], [5.078, 9.391, 5.454], [9.957, 4.879, 12.55], [7.6, 2.525, 12.754], [1.77, 10.483, 6.115], [5.759, 2.565, 7.904], [2.946, 8.448, 18.719], [4.676, 1.574, 23.9], [0.676, 8.578, 22.312], [4.818, 0.105, 19.757], [5.933, -0.756, 17.034], [3.97, 8.687, 20.441], [7.342, 6.824, 22.797], [2.131, 8.484, 13.242], [4.678, 5.073, 23.899], [3.533, -0.175, 24.322], [7.654, -0.439, 20.736], [5.975, 6.823, 24.269], [2.902, 5.129, 18.642], [0.678, 5.076, 22.311], [5.926, 8.577, 22.313], [10.203, -0.08, 19.711], [0.723, 3.324, 24.266], [8.452, 1.574, 22.508], [8.454, 5.075, 22.506], [10.514, 1.594, 18.687], [4.776, 2.957, 19.446], [5.674, 5.348, 19.241], [6.114, 3.585, 16.87], [3.909, 4.946, 20.291], [5.65, 8.185, 19.407], [3.288, 6.803, 20.798], [8.782, 3.325, 24.319], [9.338, 5.107, 20.411], [5.923, 1.576, 22.313], [3.534, 6.826, 24.321], [8.348, 5.156, 18.479], [10.224, 6.914, 20.147], [0.673, 1.574, 22.309], [9.927, 1.574, 23.896], [3.531, 3.325, 24.324], [2.587, -0.256, 20.764], [5.973, 3.324, 24.269], [9.93, 8.574, 23.9], [3.626, 5.988, 16.213], [9.927, 5.074, 23.897], [0.726, -0.174, 24.268], [6.675, 3.469, 18.896], [2.091, 3.325, 22.796], [3.204, 8.576, 22.509], [10.031, 4.413, 17.209], [5.926, 5.074, 22.312], [2.664, 3.379, 20.795], [7.795, 6.742, 20.705], [8.271, 8.594, 18.69], [8.784, -0.173, 24.324], [4.678, 8.575, 23.898], [7.341, -0.175, 22.798], [2.076, 8.581, 16.38], [9.329, 8.754, 20.414], [7.022, 6.836, 18.85], [8.04, 9.563, 15.694], [3.201, 1.576, 22.511], [3.205, 5.074, 22.509], [3.468, 1.568, 20.337], [5.974, -0.174, 24.271], [2.09, -0.176, 22.794], [2.445, 6.777, 17.513], [0.492, 0.312, 17.118], [8.453, 8.575, 22.516], [2.092, 6.825, 22.795], [7.054, 1.481, 18.478], [8.784, 6.822, 24.323], [0.725, 6.826, 24.268], [7.34, 3.325, 22.795], [10.349, 3.654, 19.274], [2.319, -0.342, 17.682], [6.619, -0.403, 19.05], [2.31, 5.95, 12.83], [5.834, 5.641, 15.084], [9.333, 4.738, 15.328], [2.003, 0.555, 13.623], [8.567, 2.354, 14.044], [3.787, 3.703, 14.209], [3.517, 3.304, 16.891], [7.127, 1.477, 15.962], [6.188, 7.053, 11.683], [7.812, 6.06, 13.627], [2.114, 1.526, 18.814], [0.311, 1.782, 14.949], [9.297, 2.372, 17.148], [10.463, 6.782, 14.152], [3.925, -0.766, 14.506], [7.745, 3.62, 20.61], [1.152, 3.403, 16.575], [4.534, 6.33, 13.204], [0.575, 6.176, 17.242], [10.024, 8.238, 16.088]]}, "run_times": ["melt and quench of 2 cells with the learned potential PET-MAD, 64 runs (164 atoms): 2,915 to 5,634 s each on 4 vCPUs (AMD EPYC, Intel Xeon).", "r²SCAN relaxation, 128 runs (164 atoms): 361 to 2,056 s each on 16 vCPUs (AMD EPYC, Intel Xeon).", "HSE06 single point, 4 runs (164 atoms): 862 to 1,192 s each on 16 vCPUs (AMD EPYC)."]}